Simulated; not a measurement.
{"formula": "BaBS3", "space_group": "P1", "property": "surface energy and band edges", "of": {"face": "(1 0 1)", "terminations": ["Ba, with S at 0.65 Å beneath it as cut", "Ba, with S at 0.49 Å beneath it as cut"]}, "method": {"name": "r²SCAN+rVV10 on a slab", "program": "dft"}, "notes": ["The cut breaks 11.8 Ba–S (3.11 to 3.64 Å) bonds per nm², for the two new faces together.", "The slab's two sides differ, so its energy and stress are their means, and any pair of numbers is in the order of the terminations.", "The slab is bare and stoichiometric. A learned potential (PET-OMat) chose its cut.", "The remaining notes are on the crystal's structure and ground state.", "The gap in r²SCAN+rVV10 is typically 20 to 30% too narrow, by our tests."], "caution": "Some of these results are doubtful; see the notes after them.", "values": {"mean_surface_energy_J_per_m2": null, "ionisation_energy_eV": null, "electron_affinity_eV": null}, "structure": {"cell": {"a": 4.38, "b": 6.617, "c": 9.372, "alpha": 70.56, "beta": 78.41, "gamma": 89.7}, "sites": [["Ba", "1a", 0, 0, 0], ["Ba", "1a", 0.2081, 0.6814, 0.5655], ["B", "1a", 0.2783, 0.3272, 0.232], ["B", "1a", 0.5497, 0.592, 0.8777], ["S", "1a", 0.3848, 0.5874, 0.0752], ["S", "1a", 0.42, 0.0743, 0.2376], ["S", "1a", 0.5927, 0.3672, 0.8095], ["S", "1a", 0.638, 0.8687, 0.751], ["S", "1a", 0.8134, 0.6377, 0.3421], ["S", "1a", 0.9913, 0.3358, 0.3994]], "relaxed_in": "r²SCAN+rVV10", "starting_structure": "a calculated one from the Alexandria database", "slab": {"atoms": 50, "thickness_A": 21.0, "surface_cell": {"a": 6.62, "b": 9.51, "gamma": 71.0}}}, "ground_state": {"method": "r²SCAN+rVV10", "program": "dft", "energy_above_hull_meV_per_atom": 55, "magnetic_order": "none"}, "notes_on_the_results": {"notes": ["As cut, the slab has an electric field inside, from a polar cut or from charge that passes between its sides, and it wasn't relaxed. Another termination of this face needn't have one. Such a field tilts a slab's levels, and makes its energy depend on its thickness. So its figures are unreliable, and none is given as a value."], "on_the_method": {"known_error": "None applies, since it gives no value."}}, "run_times": {"this_property": ["The learned potential PET-OMat, first guess at the structure, which DFT may not use (10 atoms): 10 s on 4 vCPUs (Intel Xeon).", "The learned potential PET-OMat, screening and relaxations of candidate slabs, 6 runs (at most 128 atoms): from 63 s (1 face) to 7.0 min (15 faces) on 16 vCPUs, summing to 14 min.", "r²SCAN+rVV10 single point, 25 runs: from 11 s (20 atoms, 48 k-points) to 11 min (120 atoms, 24 k-points, cell with vacuum) on 16 vCPUs, summing to 52 min.", "r²SCAN+rVV10 single point, 5 runs (10 atoms): from 7 s to 18 s (both of those: 72 k-points) on 4 vCPUs, summing to 67 s.", "r²SCAN+rVV10 single point with band energies (10 atoms, 36 k-points, bands at 1 k-point): 12 s on 4 vCPUs (Intel Xeon).", "HSE06 single point with band energies (10 atoms, 36 k-points, bands at 3 k-points): 27 s on 16 vCPUs (Intel Xeon).", "Together these used 18 vCPU-hours.", "These runs were for 9 cuts of its faces together."]}}